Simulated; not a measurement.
{"formula": "CrNb4S8", "space_group": "P6_3/mmc", "property": "electric field gradients and quadrupole couplings", "method": {"name": "r²SCAN", "program": "dft", "known_error": "In our tests on 74 crystals, none a known magnet or with a U, 83 quadrupole couplings lay typically 10% from the measured ones, but small ones can be far off, and in four salts with nearly degenerate d orbitals Fe's Mössbauer splittings were mostly 1.6 to 3 times too large."}, "notes": ["The gradients are for atoms at rest. Vzz is the tensor's principal value of largest size. A coupling is the size of eQVzz/h, for the isotope's tabulated quadrupole moment Q (Stone, IAEA, INDC(NDS)-0833, 2021). A site's number counts its element's sites in the structure's order.", "The remaining notes are on the crystal's structure and ground state.", "Without a U, r²SCAN can turn an insulating sulfide or selenide with moments into a metal, as r²SCAN did GaV₄S₈ in our tests, though most such metals had no gap in HSE06 either.", "r²SCAN can give a metal moments that are too large, or that the real one lacks, and can choose the wrong order."], "caution": "Some of these results are doubtful; see the notes after them.", "structure": {"cell": {"a": 6.682, "c": 12.106}, "sites": [["Cr", "2a", 0, 0, 0], ["Nb", "2b", 0, 0, 0.25], ["Nb", "6h", 0.4937, 0.9874, 0.25], ["S", "4f", "1/3", "2/3", 0.1185], ["S", "12k", 0.1661, 0.3322, 0.6212]], "relaxed_in": "r²SCAN", "starting_structure": "a calculated one from the Materials Project"}, "values": {"sites": {"Cr": {"Vzz_1e21_V_per_m2": -1.49, "asymmetry": 0.09, "isotope": "53Cr", "quadrupole_coupling_size_MHz": 5.39, "highest_NQR_line_MHz": 2.7}, "Nb1": {"Vzz_1e21_V_per_m2": -4.14, "asymmetry": 0.07, "Vzz_axis": "along c", "isotope": "93Nb", "quadrupole_coupling_size_MHz": 32.1, "highest_NQR_line_MHz": 5.34}, "Nb2": {"Vzz_1e21_V_per_m2": -3.43, "asymmetry": 0.33, "Vzz_axis": "along c", "isotope": "93Nb", "quadrupole_coupling_size_MHz": 26.5, "highest_NQR_line_MHz": 4.38}, "S1": {"Vzz_1e21_V_per_m2": -3.3, "asymmetry": 0.01, "isotope": "33S", "quadrupole_coupling_size_MHz": 5.54, "highest_NQR_line_MHz": 2.77}, "S2": {"Vzz_1e21_V_per_m2": 3.4, "asymmetry": 0.34, "isotope": "33S", "quadrupole_coupling_size_MHz": 5.71, "highest_NQR_line_MHz": 2.91}}}, "ground_state": {"method": "r²SCAN", "program": "dft", "energy_above_hull_meV_per_atom": 0, "magnetic_order": "antiferromagnetic"}, "notes_on_the_results": {"notes": ["By Löwdin's projections, Nb1's d orbitals hold 4.16 electrons, and dxy + dx²−y² − (dxz + dyz)/2 − dz² is +0.02, with z along the axis of Vzz; Nb2's d orbitals hold 4.17 electrons, and dxy + dx²−y² − (dxz + dyz)/2 − dz² is +0.05, with z along the axis of Vzz. These counts move charge from anions to cations, so they compare only between sites with like neighbours, and to about 0.03 electron. A positive imbalance makes Vzz more positive, but uneven p orbitals, which aren't counted, often outweigh it.", "At Cr, S1 and S2, a coarser mesh of k-points may change the gradient by up to a quarter, or by 0.04 × 10²¹ V/m² where it is small.", "The gradients are those of the magnetic state, whose order, uneven filling of the orbitals or slight distortion can give a site a gradient or an asymmetry that the structure's symmetry forbids. Where it makes a site's atoms differ, the largest is given. Vzz runs from −3.43 to −3.29 at Nb2. An NQR line leaves out the hyperfine field of that order, which would split it."]}, "run_times": {"this_property": ["r²SCAN single point with electric field gradients, 2 runs (52 atoms, spin-polarised): 65 s (54 k-points) and 86 s (108 k-points) on 16 vCPUs (AMD EPYC).", "r²SCAN single point (52 atoms, 128 k-points, spin-polarised): 2.8 min on 16 vCPUs (AMD EPYC).", "Together these used 85 vCPU-minutes."]}}